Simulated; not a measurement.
{"formula": "Ti2ZnN", "space_group": "R-3m", "property": "orbital make-up of the electronic states", "method": {"name": "r²SCAN, with Löwdin's projections of the states", "program": "our DFT code", "known_error": "In our tests on 61 crystals, our DFT code and VASP agreed within 0.05 eV on a centre and 1 point on a share nine times in ten, but another choice of orbitals often changes a share by 10 to 60% of itself, and typically moves a centre by 0.1 eV, or by 0.3 for an early metal's d and 0.7 for a metal's p."}, "notes": ["Our DFT code projects the states on free atoms' orbitals, made orthogonal by Löwdin's method, and our own script averages over energy, so counts and shares are approximate.", "A shell's centre is the mean energy of the middle 80% of its filled states, over all its element's atoms, and its marks are the means around their 10% and 90% points. Its count includes its share of the bonds, so a formally empty shell has one too.", "What a shell has below the lowest energy that is counted, as in the 2s bands of N, O and F, is left out, so its count can be short.", "In our tests against measurement (in arXiv:1505.05245 and arXiv:2007.11150), r²SCAN put the d states of Zn and Cd 1.6 to 3.2 eV too high.", "Energies are from the Fermi level, and states are counted down to −12 eV, or −17 for Zn 3d. A shell may have gaps between its marks, so its centre is a mean and needn't be a level. Weight in a distant band can pull a mark far out, and the centre too.", "Densities of states are of both spins, and are converged to about 5%, except beside narrow peaks and in dips. Those at the Fermi level are averaged over about 0.1 eV, so beside a steep edge they take in its tail.", "The rest of the states lies in shells that aren't named, such as most elements' outer s, or in no orbital, as between the atoms. Most metals' empty p shells aren't projected on, so their neighbours' counts and shares take in part of that weight."], "values": {"filled_shells": {"Ti 3d": {"electrons_per_atom": 2.8, "centre_eV": -2.43, "lower_mark_eV": -6.1, "upper_mark_eV": -0.4}, "Zn 3d": {"electrons_per_atom": 9.9, "centre_eV": -7.12, "lower_mark_eV": -7.4, "upper_mark_eV": -6.8}, "N 2p": {"electrons_per_atom": 4.1, "centre_eV": -5.62, "lower_mark_eV": -6.8, "upper_mark_eV": -4.6}}, "states_at_the_fermi_level_per_eV_per_atom": 0.61, "mean_states_per_eV_per_atom_in_ranges_from_the_fermi_level": {"−1.5 to 0 eV": 0.57, "−0.3 to 0 eV": 0.52, "0 to 0.3 eV": 0.66, "0 to 1.5 eV": 0.65}, "shares_at_the_fermi_level_percent": {"Ti 3d": 83, "N 2p": 3, "Zn 3d": 1, "the rest": 14}, "states_at_the_fermi_level_per_eV_per_atom_of_its_element": {"Ti 3d": 1.02, "Zn 3d": 0.016, "N 2p": 0.065}}, "structure": {"cell": {"a": 2.995, "c": 19.947}, "sites": [["Ti", "6c", 0, 0, 0.2237], ["Zn", "3a", 0, 0, 0], ["N", "3b", 0, 0, 0.5]], "relaxed_in": "r²SCAN", "starting_structure": "a calculated one from the Alexandria database"}, "ground_state": {"method": "r²SCAN", "program": "our DFT code", "energy_above_hull_meV_per_atom": 41, "magnetic_order": "none"}, "notes_on_the_results": {"notes": ["Within 1.5 eV of the Fermi level the density of states, per eV and atom and averaged over about 0.1 eV, is highest (1.31) at +1.45 eV. Within 1.5 eV of the Fermi level it is lowest (0.33) at −0.60 eV.", "The remaining notes are on the crystal's structure and ground state.", "The crystal lies 41 meV per atom above another structure of this formula, one from the Materials Project in space group Cmcm."]}, "run_times": {"this_property": ["Our DFT code, r²SCAN single point with density of states (4 atoms, 14×14×14 k-mesh, 25×25×25 k-mesh for the density of states): 16 s on 16 vCPUs (AMD EPYC)."]}}